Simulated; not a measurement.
{"formula": "Sc3Cu8In", "space_group": "P3m1", "property": "Bader charges", "method": {"name": "r²SCAN, with Bader's analysis of the density", "program": "our DFT code", "known_error": "In our tests on over 100 crystals, our DFT code's and VASP's mean charges of an element differed by 0.01 e in the median, and by about 0.3 e at most, in perchlorates, where our DFT code's match a calculation with all the electrons."}, "notes": ["Sites are numbered by element in the order of the structure's list, and are given only where an element's atoms differ by 0.05 e or more.", "A Bader charge is not an oxidation state: in a salt it's usually smaller, and in an alloy it also counts how the atoms share the space.", "Our own script averages the atoms' charges, and gives any maximum of the density on a bond between two like atoms of a non-metal or metalloid to those atoms.", "Electrons between the atoms, as in an electride, count as an atom's unless the density has a maximum there."], "structure": {"cell": {"a": 4.984, "c": 8.157}, "sites": [["Sc", "1a", 0, 0, 0], ["Sc", "1a", 0, 0, 0.3802], ["Sc", "1b", "1/3", "2/3", 0.5188], ["Cu", "1c", "2/3", "1/3", 0.4426], ["Cu", "1c", "2/3", "1/3", 0.9439], ["Cu", "3d", 0.4981, 0.5019, 0.1976], ["Cu", "3d", 0.8349, 0.1651, 0.6917], ["In", "1b", "1/3", "2/3", 0.8911]], "relaxed_in": "r²SCAN", "starting_structure": "a calculated one from the Alexandria database"}, "values": {"mean_charges_e": {"Sc": 1.53, "Cu": -0.57, "In": -0.06}, "charges_of_unlike_sites_e": {"Cu1": -0.72, "Cu2": -0.41, "Cu3": -0.63, "Cu4": -0.5}, "mean_basin_volumes_Å3": {"Sc": 11.3, "Cu": 15.2, "In": 19.9}}, "ground_state": {"method": "r²SCAN", "program": "our DFT code", "energy_above_hull_meV_per_atom": 31, "magnetic_order": "none"}, "run_times": {"this_property": ["Our DFT code, r²SCAN single point with Bader charges (12 atoms, 600 k-points): 67 s on 4 vCPUs (AMD EPYC)."]}}